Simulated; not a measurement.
{"formula": "Li6CuF12", "space_group": "R-3", "property": "Bader charges", "method": {"name": "r²SCAN, with Bader's analysis of the density", "program": "our DFT code", "known_error": "In our tests on over 100 crystals, our DFT code's and VASP's mean charges of an element differed by 0.01 e in the median, and by about 0.3 e at most, in perchlorates, where our DFT code's match a calculation with all the electrons."}, "notes": ["Sites are numbered by element in the order of the structure's list, and are given only where an element's atoms differ by 0.05 e or more.", "A Bader charge is not an oxidation state: in a salt it's usually smaller, and in an alloy it also counts how the atoms share the space.", "Our own script averages the atoms' charges, and gives any maximum of the density on a bond between two like atoms of a non-metal or metalloid to those atoms.", "Electrons between the atoms, as in an electride, count as an atom's unless the density has a maximum there.", "The remaining notes are on the crystal's structure and ground state.", "Without a U, r²SCAN can turn an insulating oxide or halide with moments into a metal.", "r²SCAN can give a metal moments that are too large, or that the real one lacks, and can choose the wrong order."], "values": {"mean_charges_e": {"Li": 0.92, "Cu": 1.88, "F": -0.62}, "charges_of_unlike_sites_e": {"F1": -0.53, "F2": -0.7}, "mean_basin_volumes_Å3": {"Li": 3.0, "Cu": 6.0, "F": 13.7}}, "structure": {"cell": {"a": 8.694, "c": 8.649}, "sites": [["Li", "18f", 0.0158, 0.2339, 0.6249], ["Cu", "3a", 0, 0, 0], ["F", "18f", -0.0016, 0.8318, 0.1184], ["F", "18f", 0.0141, 0.2184, 0.3941]], "relaxed_in": "r²SCAN", "starting_structure": "a calculated one from the Alexandria database"}, "ground_state": {"method": "r²SCAN", "program": "our DFT code", "energy_above_hull_meV_per_atom": 112, "magnetic_order": "ferromagnetic"}, "notes_on_the_results": {"notes": ["The remaining notes are on the crystal's structure and ground state.", "The ground state's Fermi level lies about 0.1 eV below a gap of about 0.3 eV, with 1 hole between them for every 19 atoms."]}, "run_times": {"this_property": ["Our DFT code, r²SCAN single point with Bader charges (19 atoms, 540 k-points, spin-polarised): 40 s on 16 vCPUs (Intel Xeon)."]}}